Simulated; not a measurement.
{"formula": "AcBiPa2O8", "space_group": "Pmmm", "property": "relaxed structure and formation energy", "method": {"name": "r²SCAN", "program": "dft", "known_error": "On compounds of Pa to Cm in our tests, with or without rVV10, it missed over 50 measured formation enthalpies by 0.07 to 0.08 eV per atom and 147 volumes by 2.2% on average."}, "notes": ["A learned potential took the relaxation's first steps, and DFT finished it. No distortion of lower symmetry was looked for, except any that an order of spins or orbitals brings, so the crystal may be unstable against one.", "The values with spin–orbit coupling rest on a further run, with no atom moved. All the others leave it out. With Pa to Cm we haven't tested the coupling's effect on the formation energy against measurement, and it can differ much between functionals and between programs.", "The hull is built from a list of measured and predicted phases of these elements, in the same method. Most of those were relaxed by a learned potential and then loosely by DFT, which in a few left the potential's cell as it was.", "In our tests the cohesive energies of Th to Cm missed by up to 1 eV per atom.", "Without spin–orbit coupling, which lowers free atoms of Tl, Pb, Bi and Po, the cohesive energy is too high.", "A label such as O1 counts that element's sites, in the structure's order.", "Our list of phases has no other structure of this formula, so none was compared.", "Few compounds of Pa have been made, so a missing competing phase is likelier than usual.", "Actinium and protactinium have no stable isotopes, so this crystal is radioactive.", "Where empty 5f levels set the gap, that in r²SCAN can be far narrower than a hybrid functional's, and we haven't tested it against measurement."], "structure": {"cell": {"a": 3.882, "b": 5.687, "c": 7.724}, "sites": [["Bi", "1a", 0, 0, 0], ["Ac", "1c", 0, 0, 0.5], ["Pa", "2t", 0.5, 0.5, 0.2468], ["O", "2o", 0.5, 0.2696, 0], ["O", "2p", 0.5, 0.2805, 0.5], ["O", "4u", 0, 0.2759, 0.2431]], "relaxed_in": "r²SCAN", "before_relaxation": {"source": "a calculated one from the Alexandria database", "space_group": "Pmmm", "cell": {"a": 3.901, "b": 5.708, "c": 7.765}, "sites": [["Bi", "1a", 0, 0, 0], ["Ac", "1c", 0, 0, 0.5], ["Pa", "2t", 0.5, 0.5, 0.2472], ["O", "2o", 0.5, 0.2699, 0], ["O", "2p", 0.5, 0.2798, 0.5], ["O", "4u", 0, 0.2759, 0.2439]]}}, "values": {"formation_energy_eV_per_atom": -3.346, "energy_above_hull_meV_per_atom": 47, "cohesive_energy_eV_per_atom": 6.79, "band_gap_eV": 2.16, "gap_is_direct": false, "least_direct_gap_eV": 2.37, "density_g_per_cm3": 9.99, "volume_Å3_per_atom": 14.21, "magnetic_order": "none", "formation_energy_with_spin_orbit_eV_per_atom": -3.314, "band_gap_with_spin_orbit_eV": 2.06, "least_direct_gap_with_spin_orbit_eV": 2.26, "dimensions_of_bonding": 3, "is_polar": false, "nearest_neighbours_Å": {"Pa–O": 2.31, "Bi–O": 2.45, "Ac–O": 2.51}, "neighbours": {"Bi": "8 O (4 at 2.45 and 4 at 2.47 Å) [BiO₈ cube]", "Ac": "8 O (4 at 2.51 and 4 at 2.53 Å) [AcO₈ cube]", "Pa": "8 O (2 at 2.31 and 6 at 2.32 Å) [PaO₈ cube]", "O1": "2 Pa at 2.31 Å and 2 Bi at 2.47 Å", "O2": "2 Pa at 2.32 Å and 2 Ac at 2.51 Å", "O3": "2 Pa at 2.32 Å, 1 Bi at 2.45 Å and 1 Ac at 2.53 Å"}, "shortest_distances_of_other_pairs_Å": {"Pa–Pa": 3.81, "Bi–Ac": 3.86, "Bi–Bi": 3.88, "Ac–Ac": 3.88, "Bi–Pa": 3.94, "Ac–Pa": 3.96}, "lowest_mixture_of_other_formulas": [{"formula": "AcPaO4", "space_group": "R-3m", "share_of_atoms": 0.5, "formation_energy_eV_per_atom": -3.942, "structure_is_from": "Alexandria"}, {"formula": "BiPaO4", "space_group": "R-3m", "share_of_atoms": 0.5, "formation_energy_eV_per_atom": -2.845, "structure_is_from": "our own calculations"}], "energy_above_that_mixture_meV_per_atom": 47}, "notes_on_the_results": {"notes": ["Through its 8 O, Bi shares edges with 2 Bi, 2 Ac and 8 Pa. Through its 8 O, Ac shares edges with 2 Bi, 2 Ac and 8 Pa. Through its 8 O, Pa shares edges with 4 Bi, 4 Ac and 4 Pa.", "The formation energy is relative to rhombohedral Bi, fcc Ac, tetragonal Pa and O₂ molecules.", "No moments survive from a start with parallel spins.", "The band gap is indirect, from the zone-boundary point k = (0.5, 0.5, 0.5) to the zone-boundary point k = (0.5, 0.5, 0). The least direct gap lies at a point near k = (0.5, 0.5, 0.25). Here k is in the reciprocal axes of the conventional cell."]}, "run_times": {"relaxation_and_ground_state": ["The learned potential PET-MAD, first guess at the structure, which DFT may not use (12 atoms): 11 s on 4 vCPUs (Intel Xeon).", "r²SCAN single point, 3 runs (12 atoms): from 15 s (36 k-points) to 49 s (48 k-points, spin-polarised) on 4 vCPUs (Intel Xeon), summing to 1.8 min.", "r²SCAN relaxation (12 atoms, 48 k-points, 7 steps): 61 s on 4 vCPUs (Intel Xeon).", "r²SCAN single point with band energies, 3 runs (12 atoms, 48 k-points): from 25 s (bands at 17 k-points) to 41 s (bands at 51 k-points) on 4 vCPUs (Intel Xeon), summing to 99 s.", "r²SCAN+SOC single point with band energies (12 atoms, 36 k-points, bands at 12 k-points): 55 s on 16 vCPUs (Intel Xeon).", "Together these used 33 vCPU-minutes."]}}